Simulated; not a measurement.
{"formula": "YPt2Si2", "space_group": "P4/nmm", "property": "electron–phonon coupling and superconductivity", "method": {"name": "An attempt at harmonic phonons and their coupling to the electrons by linear response in r²SCAN, without spin–orbit coupling, and then at the isotropic Eliashberg equations, with an assumed μ* of 0.13, the conventional value (arXiv:cond-mat/9604124), which we take at the phonons' root mean square energy", "program": "dft", "known_error": "In our tests, several metals that have been made had an imaginary phonon in PBEsol, and of the 48 that didn't, three had one in r²SCAN."}, "notes": ["The DFT code relaxed the crystal again in r²SCAN, where its volume is the same. Linear response gave its harmonic phonons and their coupling to the electrons, on a mesh that stands for a supercell 12 Å wide. The electrons' smearing of 0.4 eV, with which the phonons were calculated, can hide a weak charge-density wave. For the sums over the Fermi surface, the phonons and their coupling were interpolated onto a much denser mesh.", "Spin–orbit coupling is left out, which may matter with Pt."], "caution": "Some of these results are doubtful; see the notes after them.", "structure": {"origin_choice": 2, "cell": {"a": 4.171, "c": 9.859}, "sites": [["Y", "2c", 0.25, 0.25, 0.2529], ["Pt", "2a", 0.75, 0.25, 0], ["Pt", "2c", 0.25, 0.25, 0.6243], ["Si", "2b", 0.75, 0.25, 0.5], ["Si", "2c", 0.25, 0.25, 0.8663]], "relaxed_in": "r²SCAN", "starting_structure": "a calculated one from the Materials Project"}, "values": {"electron_phonon_coupling_lambda": null, "superconducting_temperature_K": null}, "measured": ["The measured superconducting critical temperature is 1.5 K (quoted by Ibuka and Imai, arXiv:1601.06479, 2016)."], "ground_state": {"method": "r²SCAN", "program": "dft", "energy_above_hull_meV_per_atom": 0, "magnetic_order": "none"}, "notes_on_the_results": {"notes": ["No value is given. In r²SCAN it has an imaginary harmonic phonon, of 2.3i meV at q = (0.25, 0, 0.5) in the reciprocal axes of the cell that is given. The crystal may distort, or be held by its atoms' own motion, or the functional may be wrong. A mode this small can also come from too few k-points. In that phonon, Pt has 64% of the atoms' mean square displacement and Si 33%. That displacement is 100% in the plane of a and b. Of the mean square motion between Pt and its nearest neighbours (Si), 7% is along the bonds and the rest across them. The interpolated phonons have a larger imaginary one, of 3.8i meV, which may be a real instability or the interpolation's fault. There were 2 runs, in which the phonons' mesh, the k-points and the Fermi surface's mesh stood for supercells of the following widths. At 12, 35 and 94 Å, some phonons came out imaginary between the calculated wavevectors, and λ was 0.72. At 15, 31 and 92 Å, a calculated phonon was imaginary, at 2.3i meV. The last run that gave numbers is the one at 12, 35 and 94 Å.", "The run's numbers follow all the same. They may be far off.", "Coupling: λ = 0.72, with 0.44 states per eV per atom at r²SCAN's Fermi level. The phonons that couple have a logarithmic mean of 11.4 meV and a root mean square of 18.4 meV, so λ⟨ω²⟩ = 244 meV². That product goes inversely as the mass of the atoms that move, so it weighs light atoms most, and compares the strength of scattering only between crystals of like masses. The highest phonon is 49.4 meV.", "Phonons under 9.5 meV give half of λ. By wavevector, the 43% of the zone that couples most strongly gives half. The three lowest of the 30 branches give 40%. By the atoms that move, Y gives 0.09, Pt gives 0.49 and Si gives 0.14.", "Transition: the isotropic Eliashberg equations give 3.3 K with an assumed repulsion of μ* = 0.13 at the phonons' root mean square energy, 4.5 K with 0.10 and 2.4 K with 0.16. McMillan's formula gives 3.8 K, and Allen and Dynes's 4.0 K.", "The anisotropic equations, which let the gap vary over the Fermi surface as it can in a clean crystal, and follow the density of states away from the Fermi level, give 4.2 K. At a quarter of that temperature, the middle 90% of the states at the Fermi level have gaps of 0.35 to 0.92 meV, a spread of 105% of their mean.", "The coupling makes the electrons 1 + λ = 1.72 times as heavy, and with that their heat capacity over the temperature is γ = 8.93 mJ/(mol K²) per formula unit. The bands alone give a plasma energy of E = 5.1 eV and a Fermi speed of v = 0.62 × 10⁶ m/s, in the mean over directions. Without defects, the London penetration depth is then ħc√(1 + λ)/E = 51 nm. Mitrović's fit gives a superconducting gap of Δ = 0.521 meV for the isotropic transition, and so a coherence length of ħv/(πΔ(1 + λ)) = 145 nm.", "With an eighth of the points on the mesh for the Fermi surface, λ comes out 2% lower, and the transition 0.2 K lower. The full mesh's density of states is within 3% of the converged one. These numbers are from the run at 12, 35 and 94 Å. At q = (0, 0, 0.5), q = (0.5, 0, 0.5) and q = (0.5, 0.5, 0.5) in the reciprocal axes of the cell that is given, where a distortion would double the primitive cell, the phonons are merely interpolated, so an instability there could be missed. The usual correction of the interpolated phonons, from a finer mesh of k-points, couldn't be had, so they are interpolated plainly, which can put λ a fifth or more off."]}, "run_times": {"this_property": ["r²SCAN single point, 2 runs (10 atoms): 7 s (64 k-points) and 17 s (576 k-points) on 4 vCPUs.", "r²SCAN relaxation (10 atoms, 256 k-points, 3 steps): 6 s on 16 vCPUs (AMD EPYC).", "r²SCAN DFPT electron–phonon coupling with its ground state, Boltzmann resistivity and Eliashberg equations (10 atoms, 216 k-points, 8-point q-mesh, 4,096-point fine k- and q-mesh): 32 min on 60 vCPUs (Intel Xeon).", "r²SCAN DFPT electron–phonon coupling with its ground state, Boltzmann resistivity and Eliashberg equations, completed despite an imaginary phonon (10 atoms, 128 k-points, 16-point q-mesh, 3,456-point fine k- and q-mesh): 25 min on 60 vCPUs (Intel Xeon).", "Together these used 57 vCPU-hours."]}}